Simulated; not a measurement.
{"formula": "Rh3IrAl4", "space_group": "Pmmm", "property": "plasma frequency and Fermi velocity", "method": {"name": "r²SCAN", "program": "The DFT code and BoltzTraP2 26.3.1", "known_error": "In our tests on 28 metals, its plasma frequencies missed the measured ones by 13% in the median and were mostly too high, most of all in the magnets Fe and FeSn, at 1.7 and 2.6 times the measured."}, "notes": ["BoltzTraP2 interpolated the bands from 2112 irreducible k-points. The sums over the Fermi surface are at 300 K, without spin–orbit coupling. The plasma frequency is Drude's, unscreened. All electrons are taken to have one mean free path λ, which isn't calculated. Correlations that make electrons heavier are left out."], "structure": {"cell": {"a": 2.98, "b": 4.22, "c": 8.433}, "sites": [["Rh", "1a", 0, 0, 0], ["Rh", "2r", 0, 0.5, 0.2495], ["Ir", "1c", 0, 0, 0.5], ["Al", "1f", 0.5, 0.5, 0], ["Al", "1h", 0.5, 0.5, 0.5], ["Al", "2s", 0.5, 0, 0.2488]], "relaxed_in": "r²SCAN", "starting_structure": "a calculated one from the Alexandria database"}, "values": {"plasma_frequency_eV": 4.59, "rms_fermi_velocity_1e5_m_per_s": 6.68, "resistivity_times_mean_free_path_1e-16_ohm_m2": 19.0, "lowest_plasma_frequency_eV": 4.44, "highest_plasma_frequency_eV": 4.76, "resistivity_times_mean_free_path_along_best_axis_1e-16_ohm_m2": 17.6, "resistivity_times_mean_free_path_along_worst_axis_1e-16_ohm_m2": 21.4}, "ground_state": {"method": "r²SCAN", "program": "dft", "energy_above_hull_meV_per_atom": 1, "magnetic_order": "none"}, "notes_on_the_results": {"notes": ["The plasma frequency is 4.76 eV along b, 4.55 along a and 4.44 along c, with a root mean square of 4.59. On their own k-mesh, these sums have 0.24 states per eV and atom at the Fermi level.", "The resistivity times λ is 17.6 × 10⁻¹⁶ Ω m² along b, 18.3 along a and 21.4 along c, with a harmonic mean of 19.0."]}, "run_times": {"this_property": ["r²SCAN single point with band energies (8 atoms, 420 k-points, bands at 130 k-points): 17 s on 4 vCPUs (AMD EPYC).", "r²SCAN single point with band energies, 7 runs (8 atoms, 420 k-points): from 8 s (bands at 336 k-points) to 13 s (bands at 1,056 k-points) on 16 vCPUs (AMD EPYC), summing to 72 s.", "BoltzTraP2, band interpolation and Boltzmann transport, 4 runs (8 atoms): from 21 s (6 bands, 336 irreducible k-points) to 51 s (7 bands, 2,112 irreducible k-points) on 4 vCPUs (AMD EPYC), summing to 2.1 min.", "Together these used 29 vCPU-minutes."]}}